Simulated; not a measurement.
{"formula": "Ba2NdCu3O6", "space_group": "P4/mmm", "property": "Bader charges", "method": {"name": "r²SCAN+U (U = 3 eV on Cu), with Bader's analysis of the density", "program": "our DFT code", "known_error": "In our tests on ten compounds of lanthanides with 4f in the core, our DFT code's charge on the lanthanide was 0.03 to 0.08 e higher than VASP's, and no other element's differed by more."}, "notes": ["Sites are numbered by element in the order of the structure's list, and are given only where an element's atoms differ by 0.05 e or more.", "A Bader charge is not an oxidation state: in a salt it's usually smaller, and in an alloy it also counts how the atoms share the space.", "Our own script averages the atoms' charges, and gives any maximum of the density on a bond between two like atoms of a non-metal or metalloid to those atoms.", "The remaining notes are on the crystal's structure and ground state.", "Nd is calculated as trivalent, with its 4f electrons held in the core, so their moment and levels are left out. Its PAW file is pslibrary's, regenerated with an added f projector that was set by agreement with VASP.", "In our tests on ten oxides and oxychlorides of divalent Cu, the gap in r²SCAN with a U missed measured ones by 0.4 eV on average, and was from 1.0 too narrow to 0.4 too wide.", "r²SCAN+U can choose the wrong magnetic order, or give one to a crystal that really has none."], "values": {"mean_charges_e": {"Ba": 1.54, "Nd": 2.19, "Cu": 0.85, "O": -1.31}, "charges_of_unlike_sites_e": {"Cu1": 0.37, "Cu2": 1.1}, "mean_basin_volumes_Å3": {"Ba": 23.8, "Nd": 15.3, "Cu": 13.9, "O": 12.7}}, "structure": {"cell": {"a": 3.898, "c": 11.912}, "sites": [["Ba", "2g", 0, 0, 0.3084], ["Nd", "1a", 0, 0, 0], ["Cu", "1d", 0.5, 0.5, 0.5], ["Cu", "2h", 0.5, 0.5, 0.1468], ["O", "2h", 0.5, 0.5, 0.348], ["O", "4i", 0, 0.5, 0.1285]], "relaxed_in": "r²SCAN+U (U = 3 eV on Cu)", "starting_structure": "a calculated one from the Materials Project"}, "ground_state": {"method": "r²SCAN+U", "program": "our DFT code", "energy_above_hull_meV_per_atom": 0, "magnetic_order_without_4f_moments": "antiferromagnetic"}, "run_times": {"this_property": ["Our DFT code, r²SCAN+U single point with Bader charges (24 atoms, 100 k-points, spin-polarised): 38 s on 16 vCPUs (AMD EPYC)."]}}